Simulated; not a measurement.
{"series": "ZrO2 with 1 Sr on cation sites and 1 anion vacancy, in a cell of 32 formula units, as a (001) film", "what_changes": "the strain", "about": "These values are gathered from the members' own records, and the series may have further members that aren't given here. A pair of members is compared in the methods that have both. The methods disagree on it if two put it in opposite orders, each by more than any stated margin, and it's otherwise too close to tell if one is within that margin. Signs are counted likewise. A percentage is null where the mean size is within the margin. Agreement between methods doesn't show that they're right.", "quantities": [{"quantity": "the monoclinic (P2₁/c) phase's energy over that of the polar phase in the film's named orientation, in meV per formula unit", "methods_and_checks": ["DFT, from structures that the learned potential PET-MAD proposed. Each semilocal functional has its own relaxations, and any other method is a single point on those of r²SCAN+rVV10. A film is a bulk cell, strained from its own composition's stress-free polar phase. This phase takes its lowest orientation on that plane in r²SCAN+rVV10, while the polar one that it's set against isn't turned. The other methods mostly keep that orientation, which needn't be their lowest. The nearest checks against measurements follow, for r²SCAN+rVV10. The tetragonal phase's energy over the monoclinic's at 0 K, against the heats of that change in hot HfO2 and ZrO2: 28% too high on 2 values (mark 30%); the change is 98% off. This missed our marks. Whether the dopants with which one lab found a high remanent polarisation (Y, La, Sr, Ba, Nd, Sm and Er) favour polar over monoclinic HfO2, at 6.25%, more than those with a low one (Al, Ga, In, Mg, Co and Ni): 42 of 42 pairs go the right way. This met our marks. The order within either group wasn't tested. Which way HfO2's phases move with more Y, Sr, Ba, Mg or Ce, against experiment: 5 of 6 go the right way. This met our marks. The wrong one is Mg's."], "members": [{"member": "-3%", "r²SCAN+rVV10": -13.1, "r²SCAN": -27.6, "PBEsol": -26.9, "LDA": -12.7, "HSE06": -34.5}, {"member": "-2%", "r²SCAN+rVV10": -12.8, "r²SCAN": -27.1, "PBEsol": -27.6, "LDA": -13.7, "HSE06": -35.1}, {"member": "-1%", "r²SCAN+rVV10": -14.7, "r²SCAN": -28.6, "PBEsol": -30.3, "LDA": -17.1, "HSE06": -37.4}, {"member": "0%", "r²SCAN+rVV10": -18.2, "r²SCAN": -31.3, "PBEsol": -34.5, "LDA": -22.4, "HSE06": -41.2}, {"member": "1%", "r²SCAN+rVV10": -22.5, "r²SCAN": -34.6, "PBEsol": -39.7, "LDA": -29.0, "HSE06": -45.3}, {"member": "2%", "r²SCAN+rVV10": -50.5, "r²SCAN": -66.5, "PBEsol": -68.1, "LDA": -56.5, "HSE06": -84.8}, {"member": "3%", "note": "The polar phase isn't kept in r²SCAN.", "r²SCAN+rVV10": -82.3, "PBEsol": -99.3, "LDA": -91.3, "HSE06": -112.4}], "agreement": {"margin": 2.0, "all methods": {"on_each_member's_sign": {"agree": 7, "disagree": 0}, "on_each_pair's_order": {"agree": 18, "disagree": 0, "too_close_to_tell": 3}}, "PBEsol against r²SCAN+rVV10": {"on_each_member's_sign": {"agree": 7, "disagree": 0}, "on_each_pair's_order": {"agree": 18, "disagree": 0, "too_close_to_tell": 3}, "mean_difference": -16.0, "mean_absolute_difference_as_percent_of_the_mean_size": 52.5, "mean_absolute_difference_in_changes_between_members_as_percent_of_their_mean_size": 6.0}, "LDA against r²SCAN+rVV10": {"on_each_member's_sign": {"agree": 7, "disagree": 0}, "on_each_pair's_order": {"agree": 18, "disagree": 0, "too_close_to_tell": 3}, "mean_difference": -4.09, "mean_absolute_difference_as_percent_of_the_mean_size": 13.7, "mean_absolute_difference_in_changes_between_members_as_percent_of_their_mean_size": 14.8}, "HSE06 against r²SCAN+rVV10": {"on_each_member's_sign": {"agree": 7, "disagree": 0}, "on_each_pair's_order": {"agree": 18, "disagree": 0, "too_close_to_tell": 3}, "mean_difference": -25.2, "mean_absolute_difference_as_percent_of_the_mean_size": 82.5, "mean_absolute_difference_in_changes_between_members_as_percent_of_their_mean_size": 18.8}, "r²SCAN against r²SCAN+rVV10": {"on_each_member's_sign": {"agree": 6, "disagree": 0}, "on_each_pair's_order": {"agree": 12, "disagree": 0, "too_close_to_tell": 3}, "mean_difference": -14.0, "mean_absolute_difference_as_percent_of_the_mean_size": 63.7, "mean_absolute_difference_in_changes_between_members_as_percent_of_their_mean_size": 10.9}}}, {"quantity": "the tetragonal (P4₂/nmc) phase's energy over that of the polar phase in the film's named orientation, in meV per formula unit", "methods_and_checks": ["DFT, from structures that the learned potential PET-MAD proposed. Each semilocal functional has its own relaxations, and any other method is a single point on those of r²SCAN+rVV10. A film is a bulk cell, strained from its own composition's stress-free polar phase. This phase takes its lowest orientation on that plane in r²SCAN+rVV10, while the polar one that it's set against isn't turned. The other methods mostly keep that orientation, which needn't be their lowest. The nearest checks against measurements follow, for r²SCAN+rVV10. The tetragonal phase's energy over the monoclinic's at 0 K, against the heats of that change in hot HfO2 and ZrO2: 28% too high on 2 values (mark 30%); the change is 98% off. This missed our marks. Whether the dopants with which one lab found a high remanent polarisation (Y, La, Sr, Ba, Nd, Sm and Er) favour polar over monoclinic HfO2, at 6.25%, more than those with a low one (Al, Ga, In, Mg, Co and Ni): 42 of 42 pairs go the right way. This met our marks. The order within either group wasn't tested. Which way HfO2's phases move with more Y, Sr, Ba, Mg or Ce, against experiment: 5 of 6 go the right way. This met our marks. The wrong one is Mg's."], "members": [{"member": "-3%", "r²SCAN+rVV10": -9.0, "r²SCAN": -5.6, "PBEsol": -10.3, "LDA": -28.7, "HSE06": -6.7}, {"member": "-2%", "r²SCAN+rVV10": 14.0, "r²SCAN": 18.1, "PBEsol": 12.0, "LDA": -5.8, "HSE06": 18.6}, {"member": "-1%", "r²SCAN+rVV10": 20.5, "r²SCAN": 24.1, "PBEsol": 19.1, "LDA": 4.0, "HSE06": 24.1}, {"member": "0%", "note": "Its own record lists a doubt. Of the Hf and Zr that could have eight bonds in the tetragonal cell, fewer keep them in r²SCAN (44%) and PBEsol (44%) than in r²SCAN+rVV10 (92%). So that cell has distorted there, and part of the difference between the functionals is one of structure.", "r²SCAN+rVV10": 25.5, "PBEsol": 22.9, "LDA": 14.9, "HSE06": 28.8}, {"member": "1%", "note": "Its own record lists a doubt. The cell that is listed as tetragonal is so only on average. It has distorted with the cell's own period, and only 63% of the Hf and Zr that could have eight bonds keep them. An undistorted tetragonal phase would lie higher. In r²SCAN, the tetragonal phase relaxed to a structure nearer to the polar phase.", "r²SCAN+rVV10": 26.3, "PBEsol": 24.9, "LDA": 22.4, "HSE06": 24.2}, {"member": "2%", "note": "No value, as the tetragonal phase relaxed to a structure nearer to the monoclinic phase."}, {"member": "3%", "note": "No value, as the tetragonal phase relaxed to a structure nearer to the monoclinic phase."}]}, {"quantity": "the best-oriented polar phase's energy over that of the polar phase in the film's named orientation, in meV per formula unit", "methods_and_checks": ["DFT, from structures that the learned potential PET-MAD proposed. Each semilocal functional has its own relaxations, and any other method is a single point on those of r²SCAN+rVV10. A film is a bulk cell, strained from its own composition's stress-free polar phase. This phase takes its lowest orientation on that plane in r²SCAN+rVV10, while the polar one that it's set against isn't turned. The other methods mostly keep that orientation, which needn't be their lowest. The nearest checks against measurements follow, for r²SCAN+rVV10. The tetragonal phase's energy over the monoclinic's at 0 K, against the heats of that change in hot HfO2 and ZrO2: 28% too high on 2 values (mark 30%); the change is 98% off. This missed our marks. Whether the dopants with which one lab found a high remanent polarisation (Y, La, Sr, Ba, Nd, Sm and Er) favour polar over monoclinic HfO2, at 6.25%, more than those with a low one (Al, Ga, In, Mg, Co and Ni): 42 of 42 pairs go the right way. This met our marks. The order within either group wasn't tested. Which way HfO2's phases move with more Y, Sr, Ba, Mg or Ce, against experiment: 5 of 6 go the right way. This met our marks. The wrong one is Mg's."], "members": [{"member": "-3%", "r²SCAN+rVV10": -60.6, "r²SCAN": -58.3, "PBEsol": -57.9, "LDA": -61.0, "HSE06": -55.8}, {"member": "-2%", "r²SCAN+rVV10": -23.6, "r²SCAN": -22.5, "PBEsol": -22.8, "HSE06": -21.0}, {"member": "-1%", "r²SCAN+rVV10": 0.0, "r²SCAN": 0.0, "PBEsol": 0.0, "LDA": 0.0, "HSE06": 0.0}, {"member": "0%", "r²SCAN+rVV10": 0.0, "r²SCAN": 0.0, "PBEsol": 0.0, "LDA": 0.0, "HSE06": 0.0}, {"member": "1%", "r²SCAN+rVV10": -5.4, "r²SCAN": -5.3, "PBEsol": -5.0, "LDA": -5.0, "HSE06": -5.7}, {"member": "2%", "r²SCAN+rVV10": -14.5, "r²SCAN": -14.2, "PBEsol": -13.4, "LDA": -13.4, "HSE06": -15.0}, {"member": "3%", "note": "The polar phase isn't kept in r²SCAN.", "PBEsol": -22.6, "LDA": -23.3, "HSE06": -24.7}]}, {"quantity": "the polar phase's gap, in eV", "methods_and_checks": ["DFT, from structures that the learned potential PET-MAD proposed. Each semilocal functional has its own relaxations, and any other method is a single point on those of r²SCAN+rVV10. A film is a bulk cell, strained from its own composition's stress-free polar phase. The gap counts a defect's level. The nearest checks against measurements follow. The HSE06 gap, against a film of Hf0.5Zr0.5O2: 6% too high on 1 value (mark 10%). This met our marks."], "members": [{"member": "-3%", "r²SCAN+rVV10": 4.09, "r²SCAN": 4.12, "PBEsol": 3.61, "LDA": 3.59, "HSE06": 5.2}, {"member": "-2%", "r²SCAN+rVV10": 4.06, "r²SCAN": 4.09, "PBEsol": 3.58, "LDA": 3.57, "HSE06": 5.17}, {"member": "-1%", "r²SCAN+rVV10": 4.01, "r²SCAN": 4.04, "PBEsol": 3.55, "LDA": 3.53, "HSE06": 5.12}, {"member": "0%", "r²SCAN+rVV10": 3.96, "r²SCAN": 4.0, "PBEsol": 3.52, "LDA": 3.49, "HSE06": 5.07}, {"member": "1%", "r²SCAN+rVV10": 3.92, "r²SCAN": 3.97, "PBEsol": 3.49, "LDA": 3.45, "HSE06": 5.02}, {"member": "2%", "r²SCAN+rVV10": 3.88, "r²SCAN": 3.95, "PBEsol": 3.46, "LDA": 3.4, "HSE06": 4.99}, {"member": "3%", "note": "The polar phase isn't kept in r²SCAN.", "r²SCAN+rVV10": 3.83, "PBEsol": 3.43, "LDA": 3.31, "HSE06": 4.94}], "agreement": {"margin": 0.03, "all methods": {"on_each_member's_sign": {"agree": 7, "disagree": 0}, "on_each_pair's_order": {"agree": 15, "disagree": 0, "too_close_to_tell": 6}}, "PBEsol against r²SCAN+rVV10": {"on_each_member's_sign": {"agree": 7, "disagree": 0}, "on_each_pair's_order": {"agree": 15, "disagree": 0, "too_close_to_tell": 6}, "mean_difference": -0.444, "mean_absolute_difference_as_percent_of_the_mean_size": 11.2, "mean_absolute_difference_in_changes_between_members_as_percent_of_their_mean_size": 31.7}, "LDA against r²SCAN+rVV10": {"on_each_member's_sign": {"agree": 7, "disagree": 0}, "on_each_pair's_order": {"agree": 20, "disagree": 0, "too_close_to_tell": 1}, "mean_difference": -0.487, "mean_absolute_difference_as_percent_of_the_mean_size": 12.3, "mean_absolute_difference_in_changes_between_members_as_percent_of_their_mean_size": 17.9}, "HSE06 against r²SCAN+rVV10": {"on_each_member's_sign": {"agree": 7, "disagree": 0}, "on_each_pair's_order": {"agree": 19, "disagree": 0, "too_close_to_tell": 2}, "mean_difference": 1.11, "mean_absolute_difference_as_percent_of_the_mean_size": 28.0, "mean_absolute_difference_in_changes_between_members_as_percent_of_their_mean_size": 2.4}, "r²SCAN against r²SCAN+rVV10": {"on_each_member's_sign": {"agree": 6, "disagree": 0}, "on_each_pair's_order": {"agree": 12, "disagree": 0, "too_close_to_tell": 3}, "mean_difference": 0.0417, "mean_absolute_difference_as_percent_of_the_mean_size": 1.0, "mean_absolute_difference_in_changes_between_members_as_percent_of_their_mean_size": 17.8}}}, {"quantity": "the barrier to uniform reversal by the tetragonal structure, in meV per formula unit", "methods_and_checks": ["DFT, from structures that the learned potential PET-MAD proposed. Each semilocal functional has its own relaxations, and any other method is a single point on those of r²SCAN+rVV10. A film is a bulk cell, strained from its own composition's stress-free polar phase. A barrier is its top over the starting state, so it leaves out the larger climb from any lower structure on the way. Barriers have no measured values. The nearest checks against measurements follow, for r²SCAN+rVV10. The steepest slope of a uniform reversal's energy against its polarisation, on the route where it's least, against the coercive fields along c of (111) HfO2 films with Ce, Y or Zr: 7.7 times as large on 5 values (mark 50%). This missed our marks. Films switch by nuclei and moving walls."], "members": [{"member": "-3%", "note": "Its own record lists a doubt. In LDA, the reversed state of the route by the tetragonal structure relaxed to a structure nearer to the tetragonal phase.", "r²SCAN+rVV10": 43.0, "r²SCAN": 42.5, "PBEsol": 37.6, "HSE06": 36.9}, {"member": "-2%", "note": "Its own record lists a doubt. In LDA, the reversed state of the route by the tetragonal structure relaxed to a structure nearer to the tetragonal phase.", "r²SCAN+rVV10": 40.7, "r²SCAN": 40.3, "PBEsol": 36.7, "HSE06": 36.0}, {"member": "-1%", "r²SCAN+rVV10": 41.0, "r²SCAN": 39.6, "PBEsol": 38.0, "LDA": 31.1, "HSE06": 37.0}, {"member": "0%", "note": "Its own record lists a doubt. In r²SCAN the band by the tetragonal structure settled on another way than in r²SCAN+rVV10, so its top (41.9 meV per formula unit) isn't counted as this route's barrier.", "r²SCAN+rVV10": 38.9, "PBEsol": 37.1, "LDA": 35.1, "HSE06": 35.5}, {"member": "1%", "note": "Its own record lists a doubt. In r²SCAN the band by the tetragonal structure settled on another way than in r²SCAN+rVV10, so its top (32.1 meV per formula unit) isn't counted as this route's barrier. In PBEsol the band by the tetragonal structure settled on another way than in r²SCAN+rVV10, so its top (35.2 meV per formula unit) isn't counted as this route's barrier.", "r²SCAN+rVV10": 36.5, "LDA": 38.0, "HSE06": 33.1}, {"member": "2%", "note": "Its own record lists a doubt. In r²SCAN the band by the tetragonal structure settled on another way than in r²SCAN+rVV10, so its top (30.5 meV per formula unit) isn't counted as this route's barrier. In PBEsol the band by the tetragonal structure falls into another phase, and has its top between two forms of that, so its top (36.1 meV per formula unit) isn't counted as this route's barrier. In LDA the band by the tetragonal structure settled on another way than in r²SCAN+rVV10, so its top (36.0 meV per formula unit) isn't counted as this route's barrier.", "r²SCAN+rVV10": 35.5, "HSE06": 35.4}, {"member": "3%", "note": "No value, for a reason that its own record gives."}], "agreement": {"margin": 2.0, "all methods": {"on_each_member's_sign": {"agree": 6, "disagree": 0}, "on_each_pair's_order": {"agree": 2, "disagree": 3, "too_close_to_tell": 10}}, "HSE06 against r²SCAN+rVV10": {"on_each_member's_sign": {"agree": 6, "disagree": 0}, "on_each_pair's_order": {"agree": 4, "disagree": 0, "too_close_to_tell": 11}, "mean_difference": -3.62, "mean_absolute_difference_as_percent_of_the_mean_size": 9.2, "mean_absolute_difference_in_changes_between_members_as_percent_of_their_mean_size": 65.3}, "PBEsol against r²SCAN+rVV10": {"on_each_member's_sign": {"agree": 4, "disagree": 0}, "on_each_pair's_order": {"agree": 0, "disagree": 0, "too_close_to_tell": 6}, "mean_difference": -3.55, "mean_absolute_difference_as_percent_of_the_mean_size": 8.7, "mean_absolute_difference_in_changes_between_members_as_percent_of_their_mean_size": 93.7}, "r²SCAN against r²SCAN+rVV10": {"on_each_member's_sign": {"agree": 3, "disagree": 0}, "on_each_pair's_order": {"agree": 1, "disagree": 0, "too_close_to_tell": 2}, "mean_difference": -0.767, "mean_absolute_difference_as_percent_of_the_mean_size": 1.8, "mean_absolute_difference_in_changes_between_members_as_percent_of_their_mean_size": null}, "LDA against r²SCAN+rVV10": {"on_each_member's_sign": {"agree": 3, "disagree": 0}, "on_each_pair's_order": {"agree": 0, "disagree": 3}, "mean_difference": -4.07, "mean_absolute_difference_as_percent_of_the_mean_size": 13.1, "mean_absolute_difference_in_changes_between_members_as_percent_of_their_mean_size": 253.3}}}, {"quantity": "the barrier to uniform reversal across the cation planes, in meV per formula unit", "methods_and_checks": ["DFT, from structures that the learned potential PET-MAD proposed. Each semilocal functional has its own relaxations, and any other method is a single point on those of r²SCAN+rVV10. A film is a bulk cell, strained from its own composition's stress-free polar phase. A barrier is its top over the starting state, so it leaves out the larger climb from any lower structure on the way. Barriers have no measured values. The nearest checks against measurements follow, for r²SCAN+rVV10. The steepest slope of a uniform reversal's energy against its polarisation, on the route where it's least, against the coercive fields along c of (111) HfO2 films with Ce, Y or Zr: 7.7 times as large on 5 values (mark 50%). This missed our marks. Films switch by nuclei and moving walls."], "members": [{"member": "-3%", "r²SCAN+rVV10": 98.1, "r²SCAN": 105.9, "PBEsol": 99.2, "LDA": 101.5, "HSE06": 120.7}, {"member": "-2%", "note": "Its own record lists a doubt. In LDA the band across the cation planes settled on another way than in r²SCAN+rVV10, so its top (116.9 meV per formula unit) isn't counted as this route's barrier.", "r²SCAN+rVV10": 115.2, "r²SCAN": 124.7, "PBEsol": 116.4, "HSE06": 140.8}, {"member": "-1%", "r²SCAN+rVV10": 127.9, "r²SCAN": 137.6, "PBEsol": 132.9, "LDA": 134.1, "HSE06": 156.3}, {"member": "0%", "r²SCAN+rVV10": 130.6, "r²SCAN": 142.5, "PBEsol": 135.1, "LDA": 132.7, "HSE06": 161.9}, {"member": "1%", "r²SCAN+rVV10": 132.5, "r²SCAN": 147.0, "PBEsol": 136.3, "LDA": 129.7, "HSE06": 167.2}, {"member": "2%", "r²SCAN+rVV10": 135.4, "r²SCAN": 153.2, "PBEsol": 138.2, "LDA": 126.7, "HSE06": 174.5}, {"member": "3%", "note": "The polar phase isn't kept in r²SCAN.", "r²SCAN+rVV10": 141.9, "PBEsol": 143.2, "LDA": 125.3, "HSE06": 187.3}], "agreement": {"margin": 2.0, "all methods": {"on_each_member's_sign": {"agree": 7, "disagree": 0}, "on_each_pair's_order": {"agree": 11, "disagree": 8, "too_close_to_tell": 2}}, "PBEsol against r²SCAN+rVV10": {"on_each_member's_sign": {"agree": 7, "disagree": 0}, "on_each_pair's_order": {"agree": 19, "disagree": 0, "too_close_to_tell": 2}, "mean_difference": 2.81, "mean_absolute_difference_as_percent_of_the_mean_size": 2.2, "mean_absolute_difference_in_changes_between_members_as_percent_of_their_mean_size": 11.8}, "HSE06 against r²SCAN+rVV10": {"on_each_member's_sign": {"agree": 7, "disagree": 0}, "on_each_pair's_order": {"agree": 20, "disagree": 0, "too_close_to_tell": 1}, "mean_difference": 32.4, "mean_absolute_difference_as_percent_of_the_mean_size": 25.8, "mean_absolute_difference_in_changes_between_members_as_percent_of_their_mean_size": 57.7}, "r²SCAN against r²SCAN+rVV10": {"on_each_member's_sign": {"agree": 6, "disagree": 0}, "on_each_pair's_order": {"agree": 14, "disagree": 0, "too_close_to_tell": 1}, "mean_difference": 11.9, "mean_absolute_difference_as_percent_of_the_mean_size": 9.6, "mean_absolute_difference_in_changes_between_members_as_percent_of_their_mean_size": 27.9}, "LDA against r²SCAN+rVV10": {"on_each_member's_sign": {"agree": 6, "disagree": 0}, "on_each_pair's_order": {"agree": 5, "disagree": 7, "too_close_to_tell": 3}, "mean_difference": -2.73, "mean_absolute_difference_as_percent_of_the_mean_size": 5.2, "mean_absolute_difference_in_changes_between_members_as_percent_of_their_mean_size": 63.8}}}, {"quantity": "the barrier on the lowest free path found, in meV per formula unit", "methods_and_checks": ["DFT, from structures that the learned potential PET-MAD proposed. Each semilocal functional has its own relaxations, and any other method is a single point on those of r²SCAN+rVV10. A film is a bulk cell, strained from its own composition's stress-free polar phase. A barrier is its top over the starting state, so it leaves out the larger climb from any lower structure on the way. On a free path the rows of atoms needn't reverse in step, so its barrier depends on the cell's size. The main method is r²SCAN+rVV10. The other methods have only the saddle that is highest in the main one. Barriers have no measured values. The nearest checks against measurements follow, for r²SCAN+rVV10. The steepest slope of a uniform reversal's energy against its polarisation, on the route where it's least, against the coercive fields along c of (111) HfO2 films with Ce, Y or Zr: 7.7 times as large on 5 values (mark 50%). This missed our marks. Films switch by nuclei and moving walls."], "members": [{"member": "-3%", "note": "Its own record lists a doubt. In PET-MAD the free path passes through a structure 35 meV per formula unit below both polar states. The barrier that is given counts from the start, and the climb out of that structure is larger.", "r²SCAN+rVV10": 21.2, "r²SCAN": 21.6, "PBEsol": 20.5, "LDA": 23.1}, {"member": "-2%", "note": "Its own record lists a doubt. In PET-MAD the free path passes through a structure 27 meV per formula unit below both polar states. The barrier that is given counts from the start, and the climb out of that structure is larger.", "r²SCAN+rVV10": 25.3, "r²SCAN": 25.9, "LDA": 26.9, "HSE06": 28.9}, {"member": "-1%", "r²SCAN+rVV10": 28.8, "r²SCAN": 28.4, "PBEsol": 25.9, "LDA": 29.9, "HSE06": 31.0}, {"member": "0%", "r²SCAN+rVV10": 32.0, "r²SCAN": 32.1, "PBEsol": 28.6, "LDA": 31.7, "HSE06": 34.6}, {"member": "1%", "note": "Its own record lists a doubt. On the free path HSE06 has only a point at the r²SCAN+rVV10 top, and is much lower there. Its own top may lie elsewhere on that path and be higher.", "r²SCAN+rVV10": 30.4, "r²SCAN": 23.8, "PBEsol": 26.7, "LDA": 34.6, "HSE06": 18.6}, {"member": "2%", "note": "Its rows are in step at its top. Its own record lists a doubt. In PET-MAD the free path passes through a structure 46 meV per formula unit below both polar states. The barrier that is given counts from the start, and the climb out of that structure is larger. The structure found as the free path's top lies no higher than an end of its path in HSE06 (9.0 meV per formula unit), so it's no top there, and isn't given as a barrier.", "r²SCAN+rVV10": 19.6, "r²SCAN": 14.0, "PBEsol": 17.1, "LDA": 24.8}, {"member": "3%", "note": "The polar phase isn't kept in r²SCAN. Its rows are in step at its top. Its own record lists a doubt. In PET-MAD the free path passes through a structure 75 meV per formula unit below both polar states. The barrier that is given counts from the start, and the climb out of that structure is larger. The structure found as the free path's top lies no higher than an end of its path in HSE06 (2.9 meV per formula unit), so it's no top there, and isn't given as a barrier.", "r²SCAN+rVV10": 10.4, "PBEsol": 9.3, "LDA": 15.2}]}, {"quantity": "the polarisation that reverses by the tetragonal structure, in μC/cm²", "methods_and_checks": ["DFT, from structures that the learned potential PET-MAD proposed. Each semilocal functional has its own relaxations, and any other method is a single point on those of r²SCAN+rVV10. A film is a bulk cell, strained from its own composition's stress-free polar phase. The nearest checks against measurements follow, for r²SCAN+rVV10. The polarisation by the tetragonal route, against spontaneous ones inferred from Y-doped HfO2 films: 12% off on 3 values (mark 20%). This met our marks. That polarisation, against √3 times the remanent one of (111) HfO2 films with Ce, Y or Zr: 2.1 times as large on 5 values (mark 20%); the changes are 46% off; 2 of 2 go the right way. This missed our marks. A remanent value counts only the part of a film that is polar and switches."], "members": [{"member": "-3%", "note": "Its own record lists a doubt. In LDA, the reversed state of the route by the tetragonal structure relaxed to a structure nearer to the tetragonal phase.", "r²SCAN+rVV10": 55.5, "r²SCAN": 54.6, "PBEsol": 55.5}, {"member": "-2%", "note": "Its own record lists a doubt. In LDA, the reversed state of the route by the tetragonal structure relaxed to a structure nearer to the tetragonal phase.", "r²SCAN+rVV10": 52.7, "r²SCAN": 51.7, "PBEsol": 53.1}, {"member": "-1%", "r²SCAN+rVV10": 51.1, "r²SCAN": 49.6, "PBEsol": 51.7, "LDA": 50.8}, {"member": "0%", "r²SCAN+rVV10": 48.1, "r²SCAN": 46.3, "PBEsol": 48.9, "LDA": 50.5}, {"member": "1%", "r²SCAN+rVV10": 44.8, "r²SCAN": 42.5, "PBEsol": 45.7, "LDA": 48.1}, {"member": "2%", "r²SCAN+rVV10": 40.7, "r²SCAN": 37.7, "PBEsol": 41.8, "LDA": 45.2}, {"member": "3%", "note": "The polar phase isn't kept in r²SCAN.", "r²SCAN+rVV10": 35.2, "PBEsol": 36.4, "LDA": 41.4}], "agreement": {"margin": 0.3, "all methods": {"on_each_member's_sign": {"agree": 7, "disagree": 0}, "on_each_pair's_order": {"agree": 20, "disagree": 0, "too_close_to_tell": 1}}, "PBEsol against r²SCAN+rVV10": {"on_each_member's_sign": {"agree": 7, "disagree": 0}, "on_each_pair's_order": {"agree": 21, "disagree": 0}, "mean_difference": 0.714, "mean_absolute_difference_as_percent_of_the_mean_size": 1.5, "mean_absolute_difference_in_changes_between_members_as_percent_of_their_mean_size": 5.8}, "r²SCAN against r²SCAN+rVV10": {"on_each_member's_sign": {"agree": 6, "disagree": 0}, "on_each_pair's_order": {"agree": 15, "disagree": 0}, "mean_difference": -1.75, "mean_absolute_difference_as_percent_of_the_mean_size": 3.6, "mean_absolute_difference_in_changes_between_members_as_percent_of_their_mean_size": 14.6}, "LDA against r²SCAN+rVV10": {"on_each_member's_sign": {"agree": 5, "disagree": 0}, "on_each_pair's_order": {"agree": 9, "disagree": 0, "too_close_to_tell": 1}, "mean_difference": 3.22, "mean_absolute_difference_as_percent_of_the_mean_size": 7.6, "mean_absolute_difference_in_changes_between_members_as_percent_of_their_mean_size": 38.5}}}, {"quantity": "the polarisation that reverses across the cation planes, in μC/cm²", "methods_and_checks": ["DFT, from structures that the learned potential PET-MAD proposed. Each semilocal functional has its own relaxations, and any other method is a single point on those of r²SCAN+rVV10. A film is a bulk cell, strained from its own composition's stress-free polar phase. The nearest checks against measurements follow, for r²SCAN+rVV10. The polarisation by the tetragonal route, against spontaneous ones inferred from Y-doped HfO2 films: 12% off on 3 values (mark 20%). This met our marks. That polarisation, against √3 times the remanent one of (111) HfO2 films with Ce, Y or Zr: 2.1 times as large on 5 values (mark 20%); the changes are 46% off; 2 of 2 go the right way. This missed our marks. A remanent value counts only the part of a film that is polar and switches."], "members": [{"member": "-3%", "r²SCAN+rVV10": 61.5, "r²SCAN": 62.4, "PBEsol": 62.3, "LDA": 63.8}, {"member": "-2%", "r²SCAN+rVV10": 62.6, "r²SCAN": 63.5, "PBEsol": 63.1, "LDA": 64.2}, {"member": "-1%", "r²SCAN+rVV10": 63.5, "r²SCAN": 64.6, "PBEsol": 63.8, "LDA": 64.3}, {"member": "0%", "r²SCAN+rVV10": 64.5, "r²SCAN": 65.9, "PBEsol": 64.6, "LDA": 64.6}, {"member": "1%", "r²SCAN+rVV10": 65.9, "r²SCAN": 67.6, "PBEsol": 65.8, "LDA": 65.0}, {"member": "2%", "r²SCAN+rVV10": 68.0, "r²SCAN": 70.4, "PBEsol": 67.7, "LDA": 65.9}, {"member": "3%", "note": "The polar phase isn't kept in r²SCAN.", "r²SCAN+rVV10": 71.4, "PBEsol": 71.1, "LDA": 67.8}], "agreement": {"margin": 0.3, "all methods": {"on_each_member's_sign": {"agree": 7, "disagree": 0}, "on_each_pair's_order": {"agree": 19, "disagree": 0, "too_close_to_tell": 2}}, "PBEsol against r²SCAN+rVV10": {"on_each_member's_sign": {"agree": 7, "disagree": 0}, "on_each_pair's_order": {"agree": 21, "disagree": 0}, "mean_difference": 0.143, "mean_absolute_difference_as_percent_of_the_mean_size": 0.5, "mean_absolute_difference_in_changes_between_members_as_percent_of_their_mean_size": 12.4}, "LDA against r²SCAN+rVV10": {"on_each_member's_sign": {"agree": 7, "disagree": 0}, "on_each_pair's_order": {"agree": 19, "disagree": 0, "too_close_to_tell": 2}, "mean_difference": -0.257, "mean_absolute_difference_as_percent_of_the_mean_size": 2.5, "mean_absolute_difference_in_changes_between_members_as_percent_of_their_mean_size": 62.5}, "r²SCAN against r²SCAN+rVV10": {"on_each_member's_sign": {"agree": 6, "disagree": 0}, "on_each_pair's_order": {"agree": 15, "disagree": 0}, "mean_difference": 1.4, "mean_absolute_difference_as_percent_of_the_mean_size": 2.2, "mean_absolute_difference_in_changes_between_members_as_percent_of_their_mean_size": 23.5}}}]}